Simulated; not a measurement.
{"formula": "Pa2SeCl8", "space_group": "C2/m", "property": "effective masses", "method": {"name": "r²SCAN+rVV10 without spin–orbit coupling or phonons, as the bare bands' conductivity masses, averaged over each edge's carriers at 300 K", "program": "The DFT code and BoltzTraP2 26.3.1"}, "notes": ["A carrier's mass is the harmonic mean over directions.", "The distance to the next band is the least at one k-point, among the states within 0.1 eV of the edge.", "A density-of-states mass gives the effective density of states at 300 K, and can lie under the conductivity mass where a band isn't parabolic.", "Values are capped at 50 mₑ. A heavier mass is only rough, and the interpolation's noise can make it far too light.", "In reality an actinide's 5f bands are much changed by spin–orbit coupling and by correlation, which are left out, so the figures for any edge that is made of them are only a rough guide.", "Coordinates of k are in the reciprocal axes of the conventional cell.", "The remaining notes are on the crystal's structure and ground state.", "Few compounds of Pa have been made, so a missing competing phase is likelier than usual.", "Where empty 5f levels set the gap, that in r²SCAN+rVV10 can be far narrower than a hybrid functional's, and we haven't tested it against measurement.", "With spin–orbit coupling a gap in r²SCAN+rVV10 is usually too narrow, so it needn't be nearer the real one than the gap without."], "caution": "Some of these results are doubtful; see the notes after them.", "structure": {"cell": {"a": 7.519, "b": 11.302, "c": 8.804, "beta": 96.13}, "sites": [["Pa", "4i", 0.1298, 0, 0.7264], ["Se", "2a", 0, 0, 0], ["Cl", "4i", 0.204, 0, 0.4298], ["Cl", "4i", 0.4557, 0, 0.8088], ["Cl", "8j", 0.1242, 0.2202, 0.7089]], "relaxed_in": "r²SCAN+rVV10", "starting_structure": "a calculated one from the Alexandria database"}, "values": {"electron_mass_mₑ": 17, "electron_masses_by_direction_mₑ": {"along c": 6.3, "normal to the bc plane": "over 50", "along b": "over 50"}, "electron_density_of_states_mass_mₑ": 20, "effective_density_of_conduction_states_at_300_K_per_cm3": 2.2e+21, "conduction_bottom_at": "zone-boundary point k = (0.5, 0.5, 0)", "distance_to_the_next_conduction_band_eV": 0.0, "hole_mass_mₑ": 14, "hole_masses_by_direction_mₑ": {"along b": 8.9, "at 16° from [10−1]": 13, "at 22° from the normal to the bc plane": 36}, "hole_density_of_states_mass_mₑ": 7.9, "effective_density_of_valence_states_at_300_K_per_cm3": 5.6e+20, "valence_top_at": "zone-boundary point k = (0, 1, 0.5)", "distance_to_the_next_valence_band_eV": 0.19}, "ground_state": {"method": "r²SCAN+rVV10", "program": "dft", "energy_above_hull_meV_per_atom": 88, "magnetic_order": "none"}, "notes_on_the_results": {"notes": ["Electrons, whose edge lies at the zone-boundary point k = (0.5, 0.5, 0): 6.30 mₑ along c, 79 normal to the bc plane and 1300 along b, with a harmonic mean of 17.4. Their density-of-states mass, with all bands and valleys, is 19.9 mₑ. At the edge's own wavevector, the next band lies 0.06 eV higher. Among the states within 0.1 eV of the edge, that vertical distance falls to zero.", "A check of the slopes at some points suggests that the interpolation makes the electrons about 8% too light.", "The remaining notes are on the crystal's structure and ground state.", "The crystal's relaxation moved far from the starting structure."], "on_the_method": {"known_error": "We have no test on bands as narrow as its electrons' and holes', whose masses depend strongly on the functional, and whose real carriers often hop as small polarons."}}, "run_times": {"this_property": ["r²SCAN+rVV10 single point with band energies, 5 runs (11 atoms, 24 k-points): from 8 s (bands at 55 k-points) to 34 s (bands at 320 k-points) on 16 vCPUs (Intel Xeon), summing to 1.8 min.", "r²SCAN+rVV10 single point with band energies (11 atoms, 24 k-points, bands at 1 k-point): 17 s on 4 vCPUs (Intel Xeon).", "BoltzTraP2, band interpolation and Boltzmann transport (11 atoms, 10 bands, 562 irreducible k-points): 6 s on 4 vCPUs (AMD EPYC).", "Together these used 30 vCPU-minutes."]}}